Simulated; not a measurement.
{"formula": "K2AuCl4", "space_group": "P4/mmm", "property": "altermagnetism and spin splitting", "method": {"name": "r²SCAN+rVV10", "program": "dft", "known_error": "Its classing of a given order agreed with a second analysis for all 137 antiferromagnets in our tests, so it is as sure as the calculated order and structure."}, "notes": ["The values leave out spin–orbit coupling.", "The remaining notes are on the crystal's structure and ground state.", "Without a U, the gap in r²SCAN+rVV10 of a compound with moments on an open d shell can be several times too narrow.", "r²SCAN+rVV10 can choose the wrong magnetic order, or give one to a crystal that really has none."], "values": {"is_altermagnet": false, "largest_spin_moment_within_a_sphere_μB": 0.4}, "structure": {"cell": {"a": 7.154, "c": 3.945}, "sites": [["K", "2e", 0, 0.5, 0.5], ["Au", "1a", 0, 0, 0], ["Cl", "4j", 0.2405, 0.2405, 0]], "relaxed_in": "r²SCAN+rVV10", "starting_structure": "a calculated one from the Alexandria database"}, "ground_state": {"method": "r²SCAN+rVV10", "program": "dft", "energy_above_hull_meV_per_atom": 29, "magnetic_order": "antiferromagnetic"}, "notes_on_the_results": {"notes": ["In the calculated order, spins are opposed in all of the Au–Au pairs at 3.95 Å. The real crystal's pattern can be another.", "It isn't an altermagnet, since a translation takes one spin's atoms to the other's, which makes the two spins' bands the same at every k-point. None of the orders that were searched is one."]}}